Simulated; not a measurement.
{"formula": "Sr6Pd5", "space_group": "Immm", "property": "plasma frequency and Fermi velocity", "method": {"name": "r²SCAN", "program": "The DFT code and BoltzTraP2 26.3.1", "known_error": "In our tests on 28 metals, its plasma frequencies missed the measured ones by 13% in the median and were mostly too high, most of all in the magnets Fe and FeSn, at 1.7 and 2.6 times the measured."}, "notes": ["BoltzTraP2 interpolated the bands from 2044 irreducible k-points. The sums over the Fermi surface are at 300 K, without spin–orbit coupling. The plasma frequency is Drude's, unscreened. All electrons are taken to have one mean free path λ, which isn't calculated. Correlations that make electrons heavier are left out."], "values": {"plasma_frequency_eV": 2.27, "rms_fermi_velocity_1e5_m_per_s": 4.24, "resistivity_times_mean_free_path_1e-16_ohm_m2": 45.7, "lowest_plasma_frequency_eV": 2.15, "highest_plasma_frequency_eV": 2.4, "resistivity_times_mean_free_path_along_best_axis_1e-16_ohm_m2": 41.3, "resistivity_times_mean_free_path_along_worst_axis_1e-16_ohm_m2": 49.5}, "structure": {"cell": {"a": 5.24, "b": 7.458, "c": 15.731}, "sites": [["Sr", "4g", 0, 0.2456, 0], ["Sr", "8l", 0, 0.2521, 0.3316], ["Pd", "2b", 0, 0.5, 0.5], ["Pd", "4i", 0, 0, 0.167], ["Pd", "4j", 0.5, 0, 0.3327]], "relaxed_in": "r²SCAN", "starting_structure": "a calculated one from the Alexandria database"}, "ground_state": {"method": "r²SCAN", "program": "dft", "energy_above_hull_meV_per_atom": 64, "magnetic_order": "none"}, "notes_on_the_results": {"notes": ["The plasma frequency is 2.40 eV along a, 2.24 along c and 2.15 along b, with a root mean square of 2.27. On their own k-mesh, these sums have 0.31 states per eV and atom at the Fermi level.", "The resistivity times λ is 41.3 × 10⁻¹⁶ Ω m² along a, 47.3 along c and 49.5 along b, with a harmonic mean of 45.7."]}, "run_times": {"this_property": ["r²SCAN single point with band energies, 10 runs (11 atoms, 144 k-points): from 12 s (bands at 50 k-points) to 45 s (bands at 320 k-points) on 16 vCPUs (AMD EPYC), summing to 5.3 min.", "BoltzTraP2, band interpolation and Boltzmann transport, 5 runs (11 atoms, 6 bands): from 3 s (308 irreducible k-points) to 24 s (2,044 irreducible k-points) on 4 vCPUs (AMD EPYC), summing to 42 s.", "Together these used 88 vCPU-minutes."]}}